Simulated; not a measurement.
{"formula": "CaHfTiPt2", "space_group": "I-4m2", "property": "orbital make-up of the electronic states", "method": {"name": "r²SCAN, with Löwdin's projections of the states", "program": "our DFT code", "known_error": "In our tests on 61 crystals, our DFT code and VASP agreed within 0.05 eV on a centre and 1 point on a share nine times in ten, but another choice of orbitals often changes a share by 10 to 60% of itself, and typically moves a centre by 0.1 eV, or by 0.3 for an early metal's d and 0.7 for a metal's p."}, "notes": ["Our DFT code projects the states on free atoms' orbitals, made orthogonal by Löwdin's method, and our own script averages over energy, so counts and shares are approximate.", "A shell's centre is the mean energy of the middle 80% of its filled states, over all its element's atoms, and its marks are the means around their 10% and 90% points. Its count includes its share of the bonds, so a formally empty shell has one too.", "Energies are from the Fermi level, and states are counted down to −12 eV, or −17 for Hf 5d and Ti 3d. A shell may have gaps between its marks, so its centre is a mean and needn't be a level. Weight in a distant band can pull a mark far out, and the centre too.", "Densities of states are of both spins, and are converged to about 5%, except beside narrow peaks and in dips. Those at the Fermi level are averaged over about 0.1 eV, so beside a steep edge they take in its tail.", "The rest of the states lies in shells that aren't named, such as most elements' outer s, or in no orbital, as between the atoms. Most metals' empty p shells aren't projected on, so their neighbours' counts and shares take in part of that weight.", "The empty d shell of Ca is projected on for the shares, and not for the counts.", "The d shell of Ca is wide enough to take in part of the neighbours' states, so its weight at the Fermi level can be too high.", "These states are calculated without spin–orbit coupling, which would split Hf 5d and Pt 5d."], "values": {"filled_shells": {"Hf 5d": {"electrons_per_atom": 3.2, "centre_eV": -2.82, "lower_mark_eV": -5.1, "upper_mark_eV": -0.5}, "Ti 3d": {"electrons_per_atom": 2.9, "centre_eV": -2.14, "lower_mark_eV": -4.7, "upper_mark_eV": -0.4}, "Pt 5d": {"electrons_per_atom": 8.9, "centre_eV": -4.4, "lower_mark_eV": -5.2, "upper_mark_eV": -3.2}}, "states_at_the_fermi_level_per_eV_per_atom": 0.46, "mean_states_per_eV_per_atom_in_ranges_from_the_fermi_level": {"−1.5 to 0 eV": 0.54, "−0.3 to 0 eV": 0.38, "0 to 0.3 eV": 0.77, "0 to 1.5 eV": 1.18}, "shares_at_the_fermi_level_percent": {"Ti 3d": 33, "Hf 5d": 17, "Ca 3d": 16, "Pt 5d": 8, "the rest": 26}, "states_at_the_fermi_level_per_eV_per_atom_of_its_element": {"Ca 3d": 0.36, "Hf 5d": 0.4, "Ti 3d": 0.76, "Pt 5d": 0.092}}, "structure": {"cell": {"a": 4.471, "c": 10.713}, "sites": [["Ca", "2a", 0, 0, 0], ["Hf", "2c", 0, 0.5, 0.25], ["Ti", "2d", 0, 0.5, 0.75], ["Pt", "4e", 0, 0, 0.3772]], "relaxed_in": "r²SCAN", "starting_structure": "a calculated one from the Alexandria database"}, "ground_state": {"method": "r²SCAN", "program": "our DFT code", "energy_above_hull_meV_per_atom": 75, "magnetic_order": "none"}, "notes_on_the_results": {"notes": ["Within 1.5 eV of the Fermi level the density of states, per eV and atom and averaged over about 0.1 eV, is highest (1.79) at +1.25 eV. Within 1.5 eV of the Fermi level it is lowest (0.27) at −1.45 eV."]}, "run_times": {"this_property": ["Our DFT code, r²SCAN single point with density of states, 2 runs (5 atoms, 9×9×9 k-mesh, 16×16×16 k-mesh for the density of states): 41 to 42 s each on 4 vCPUs (AMD EPYC).", "Of these, the runs added for the analysis of the shells (methods run: r²SCAN) used 2.7 vCPU-minutes.", "Of these, the runs added for the analysis of the Fermi level (methods run: r²SCAN) used 2.8 vCPU-minutes.", "A calculation may also rest on runs that weren't added for it."]}}